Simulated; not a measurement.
{"formula": "Ba3Sc2Cr2As2O5", "space_group": "I4/mmm", "property": "magnetocrystalline anisotropy and orbital moments", "method": {"name": "r²SCAN with spin–orbit coupling, by second variation with a local stand-in for r²SCAN's exchange–correlation kernel in the spins' response", "program": "dft", "known_error": "On 20 ferromagnetic metals in our tests, given their measured structures and orders, it had the measured easy direction for 15 and the anisotropy constant within a factor of two for 10, but another order can reverse its sign."}, "notes": ["These values belong to the calculated collinear order, which may well not be the real one, and another order would have others.", "The finest k-mesh has 1,944 points, with 142 empty bands and a smearing of 0.1 eV.", "In the calculated order, spins are opposed in all of the Cr–Cr pairs at 2.94 Å and in none at 4.16 Å. The real crystal's pattern can be another.", "The remaining notes are on the crystal's structure and ground state.", "Without a U, r²SCAN can turn an insulating oxide or halide with moments into a metal.", "r²SCAN can give a metal moments that are too large, or that the real one lacks, and can choose the wrong order."], "structure": {"cell": {"a": 4.157, "c": 29.083}, "sites": [["Ba", "2a", 0, 0, 0], ["Ba", "4e", 0, 0, 0.1365], ["Sc", "4e", 0, 0, 0.4319], ["Cr", "4d", 0, 0.5, 0.25], ["As", "4e", 0, 0, 0.3014], ["O", "2b", 0, 0, 0.5], ["O", "8g", 0, 0.5, 0.0777]], "relaxed_in": "r²SCAN", "starting_structure": "a calculated one from the Open Quantum Materials Database"}, "values": {"anisotropy_constant_MJ_per_m3": null}, "ground_state": {"method": "r²SCAN", "program": "dft", "energy_above_hull_meV_per_atom": 0, "magnetic_order": "antiferromagnetic"}, "notes_on_the_results": {"notes": ["None of the figures below is given as a value, since it is an oxide or a halide that comes out as a metal, which is often false and then spoils the anisotropy.", "Spin–orbit coupling is added to the collinear state by second variation. In r²SCAN the spin moments within atomic spheres are Cr ±3.19 μB.", "The easy axis comes out as c. Spins at right angles to it, along a, cost 0.129 meV per magnetic atom more, so K = 0.164 MJ/m³, to within about 0.024 from the k-points and their smearing.", "Orbital moments within atomic spheres, in second variation, with the spins along c and then along a, and positive where parallel to the atom's spin: Cr −0.015 and −0.014 μB."]}, "run_times": {"this_property": ["r²SCAN single point with force-theorem magnetic anisotropy, 2 runs (14 atoms, 243 k-points, spin-polarised): 1.7 min and 4.6 min (1,944-point k-mesh for the non-self-consistent bands) on 16 vCPUs (AMD EPYC).", "pymatgen, Ewald sums of magnetic dipoles: 1 s on 4 vCPUs (AMD EPYC).", "Together these used 1.7 vCPU-hours."]}}